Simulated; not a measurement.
{"step": "Ru(EtCp)(dmpd)* + H* → Ru(dmpd)* + EtCpH*", "covered_by": "H*, 20 in the cell, or 11.8 a nm²", "abbreviations": {"dmpd": "2,4-dimethylpentadienyl, C7H11", "EtCpH": "1-ethylcyclopentadiene, C7H10", "EtCp": "ethylcyclopentadienyl, C7H9"}, "face": "Ru(10-15)", "about": "Part of a network of reactions for the thermal atomic layer deposition of Ru on itself. The slab was cut from the crystal at rev-vdW-DF2's lattice (a = 2.711, c = 4.276 Å), and is 7.2 Å thick, with its lowest 50% of atoms held. It has narrow (0001) terraces, between steps of both close-packed sorts. In rev-vdW-DF2's tests of this slab with Cl, CO and an adatom, a finer k-mesh than the energies' moved an energy of adsorption by up to 0.01 eV (0.6%), a wider cell (where the site was the same) by 0.01 eV (0.6%), and more held layers by 0.13 eV (7.0%), where the percentages are of those energies' mean size.", "method": "Plane-wave PAW DFT in our DFT code. rev-vdW-DF2 made the structures and vibrations, from starts that learned potentials proposed, and r²SCAN+rVV10, optB88-vdW and RPBE are single points on those structures. optB88-vdW is close kin to rev-vdW-DF2, so their agreement shows little. RPBE has no dispersion, so it binds large fragments too weakly, to the slab and to each other. A star marks what is adsorbed. Energies are electronic, with no zero-point energy unless they say so. PET-MAD ran with D3 dispersion. The slab is Ru100, with its lowest 50 atoms held, in a cell of 1.69 nm² by 27.5 Å, with a dipole correction. Its k-mesh is 2×2 shifted for structures and 2×2 shifted for energies, which are extrapolated from a Gaussian smearing of 0.2 eV. Each energy had a search for lower electronic states. rev-vdW-DF2's also tested for a magnet, and the other methods have spin only where it found one. In a bond or a structure the slab's atoms are marked (s) and the layer's (l), and z is from the slab's highest atom under the layer alone. Atoms count as bonded within 1.22 times the sum of their covalent radii plus 0.1 Å, and hollows of different stacking aren't told apart. Wavenumbers are with the slab held still, so by the reduced mass the stretch of a bond to one of its atoms is too low, by up to about half where that atom is much the lighter. The layer is held still too, so the stretch of a heavy atom's bond to one of its light atoms can be several times too low. The layer's copies are spectators, and whatever the equation names is added to them. Every structure has that same count, which stay whole on the slab but are arranged anew, and its energy is taken against the layer alone, as its own search arranged it, which needn't be the lowest way. What is added can squeeze the spectators into the rest of a small cell, which can cost more than on a wide face at this coverage. Only a metal atom that is added, bare or in a complex, may bond to spectators, and not if one of its ligands is their like. Any other bond to one counts as another species, and so as another step. Whether such a layer would form, or last at a process's temperature, isn't tested here. Each reactant and product is at its lowest found, in a cell of its own with the whole layer. But Ru(EtCp)(dmpd)* was sought by landing the free molecule, so a lower form may lie behind a barrier. A path may pass through such a form, and the values still count from the given one.", "the_layer_alone_in_rev-vdW-DF2": {"copies_by_their_bonds": {"H to 3 Ru": 10, "H to 2 Ru": 10}}, "search": "The learned potential PET-MAD began 32 scans, tried tops in 96 further arrangements of the spectators, and refined the lowest. Another search began from a low pose of Ru(EtCp)(dmpd)* that DFT had relaxed. DFT tried only the lowest few paths, and a lower one may exist. Moves between sites, of the spectators too, are taken to be faster than the step.", "known_errors": ["Against 15 barriers of small molecules on Ru, Rh, Ir and NiAl, derived from measurements (three are those of functionals that match molecular beams, one of them RPBE), the mean absolute error was 0.41 eV (46% of the mean size) in rev-vdW-DF2, 0.50 (55%) in r²SCAN+rVV10, 0.35 (39%) in optB88-vdW and 0.16 (18%) in RPBE. On average rev-vdW-DF2 put the 7 from the gas 0.56 eV (77%) too low, the 5 splittings on the surface 0.29 eV (31%) too low and the 3 recombinations 0.28 eV (22%) too high. In rev-vdW-DF2, 29 differences between them of over 0.2 eV (0.87 on average) were 58% off, and 86% had the right sign. So rev-vdW-DF2 missed our pass mark (0.2 eV and 25%, with differences under 50% off and 85% right in sign). RPBE met it. Trends between faces are barely tested. No measured case had a halogen, a precursor or a large ligand, or was on Mo or a silicide.", "In all 26 whole reactions that were checked against tabulated enthalpies (of metal halides, carbonyls and RuO₄), all four methods put the way from the gaseous precursor to the film too far uphill, by a mean 1.6 to 1.9 eV a molecule (47% to 57% of the mean size). Their spread doesn't show this error, and how it's shared among the steps is unknown.", "That check is of clean faces. Among spectators only two values were checked, water's binding among O on Ru and CO's barrier to burning among O on Rh (with 0.44 of a layer, against the measured 0.5), and the mean absolute error was 0.18 eV (20% of the mean size) in rev-vdW-DF2, 0.33 (37%) in r²SCAN+rVV10, 0.18 (21%) in optB88-vdW and 0.27 (30%) in RPBE. These are too few for a pass.", "A lower arrangement may exist. A fragment that is no step's reactant has seldom had such a start.", "Of 161 random states and tops on covered faces, a search twice as long from another seed found one lower by over 0.1 eV for 29 (18%), by 1.12 eV at most, and only a higher one for 25. It found one for 1 of the 2 that had none.", "In 14 random cases with no spin in the narrower cells, VASP's r²SCAN+rVV10 gave the saddles' heights over their two ends within 0.008 eV of this program's on average (1.0% of their mean size), and 0.04 eV at worst."], "outcome": "The top is a saddle that was converged on DFT's forces, with a negative curvature along its mode. DFT relaxations from its two sides gave the structures before and after it. Those could stop at 0.05 eV/Å, so either may be a shelf and no true minimum.", "top_above_the_reactants_eV": {"covered": {"rev-vdW-DF2": 1.59, "r²SCAN+rVV10": 1.77, "optB88-vdW": 1.63, "RPBE": 1.67, "range": "0.18 eV, 11% of their mean size (0.18 eV without RPBE)"}}, "rates": {"about": "By transition-state theory, at kT/h over the highest in free energy of the top and the two sides, with no tunnelling, diffusion or count of equivalent paths. Where two fragments meet, a constant is per site, and is to be multiplied by both coverages. The adsorbate's atoms vibrate harmonically on a rigid slab, with imaginary modes and those under 50 cm⁻¹ raised to that, which understates the entropy of what is loosely bound. They leave out the layer's own vibrations and the entropy of its arrangements. The products apart have no energy here, so no rise to them is counted.", "°C": [200, 300, 400], "forward": {"rev-vdW-DF2_zero_point_change_to_the_top_eV": -0.13, "rev-vdW-DF2_prefactor_over_the_top_at_300_°C_per_s": "1.5e+13", "log10_rate_constant_per_s": {"rev-vdW-DF2": [-2.5, 0.3, 2.3], "r²SCAN+rVV10": [-4.4, -1.3, 0.9], "optB88-vdW": [-2.9, -0.1, 2.0], "RPBE": [-3.3, -0.4, 1.7], "range": [1.9, 1.6, 1.4], "range_without_RPBE": [1.9, 1.6, 1.4]}}}, "in_rev-vdW-DF2": {"apart": {"Ru(EtCp)(dmpd)*": "Ru to 3 Ru; C to 1 Ru (×3); C to 2 Ru; Ru to a spectator's H (×2)", "H*": "H to 2 Ru"}, "along_the_path": {"before": {"eV_against_the_top_on_the_structures_mesh": -0.77, "parting_Ru1–C30_Å": 2.33, "forming_C28–H36_Å": 2.69, "bonded": "Ru to 5 Ru; C to 3 Ru; H to 1 Ru (×2); C to 1 Ru (×3); H to 2 Ru"}, "top": {"eV_against_the_top_on_the_structures_mesh": 0.0, "parting_Ru1–C30_Å": 2.3, "forming_C28–H36_Å": 1.33, "bonded": "Ru to 5 Ru; C to 3 Ru; H to 1 Ru (×2); C to 1 Ru (×3)"}, "after": {"eV_against_the_top_on_the_structures_mesh": -0.36, "parting_Ru1–C30_Å": 3.13, "forming_C28–H36_Å": 1.13, "bonded": "Ru to 5 Ru; C to 3 Ru; H to 1 Ru (×2); C to 1 Ru (×4)"}}, "at_the_top": {"bonds_to_the_slab_Å": {"Ru1–Ru(s)": [2.64, 2.67, 2.71, 2.87, 2.89], "C2–Ru(s)": [2.12, 2.37, 2.43], "H3–Ru(s)": [1.86], "H4–Ru(s)": [1.87], "C27–Ru(s)": [2.2], "C32–Ru(s)": [2.15], "C34–Ru(s)": [2.37]}, "own_bonds_Å": {"C2–H3": 1.19, "C2–H4": 1.16, "Ru1–C5": 2.25, "C2–C5": 1.5, "C5–C6": 1.51, "Ru1–C10": 2.33, "C5–C10": 1.42, "C10–C12": 1.47, "C12–C13": 1.35, "C12–C16": 1.51, "C20–C24": 1.53, "C24–C27": 1.52, "Ru1–C28": 2.35, "C27–C28": 1.51, "Ru1–C30": 2.3, "C28–C30": 1.47, "C30–C32": 1.45, "C27–C34": 1.47, "C32–C34": 1.45, "Ru1–H36": 1.71, "C28–H36": 1.33}, "bader_charge_e": -0.23, "bader_charges_e": {"Ru1": 0.29, "C2": -0.26, "C5": -0.07, "C6": 0.02, "C10": -0.12, "C12": -0.0, "C13": -0.05, "C16": 0.03, "C20": 0.03, "C24": 0.06, "C27": -0.09, "C28": -0.07, "C30": -0.12, "C32": -0.13, "C34": -0.16}, "work_function_eV": {"the_layer_alone": 5.53, "with_it": 4.2}, "wavenumbers_cm-1": "421i 50 59 67 78 85 104 110 122 138 146 154 173 177 205 216 219 237 263 279 301 313 318 325 348 355 418 453 460 514 523 573 596 616 625 681 715 736 749 757 765 772 815 848 875 877 897 920 931 960 963 987 993 1008 1010 1017 1025 1029 1045 1070 1106 1134 1157 1175 1204 1265 1268 1287 1302 1311 1317 1335 1355 1358 1362 1364 1387 1417 1423 1435 1437 1443 1447 1454 1465 1552 1595 1725 2017 2291 2918 2920 2935 2945 2956 2963 2967 2998 2999 3011 3025 3027 3043 3059 3068 3071 3100 3133", "to_the_nearest_spectators_Å": ["H11–H(l) 1.73", "H3–H(l) 2.08", "H4–H(l) 2.09"]}}, "notes": ["Some of the clean face's values are from a cell of another width.", "The clean face's top is no saddle."], "run_times": ["a search for a fragment's layers with the learned potential PET-MAD (140 atoms): 1,670 s on 16 vCPUs (AMD EPYC).", "anneals by molecular dynamics, and relaxations with a learned potential, and not DFT (120 atoms): 63 s on one shared H100.", "relaxations with a learned potential, and not DFT (120 atoms): 1 s on one shared H100.", "rev-vdW-DF2 relaxation of a slab in our DFT code, 4 runs (120 atoms): 158 to 213 s each on 16 vCPUs (AMD EPYC).", "rev-vdW-DF2 single point on a slab in our DFT code, with a search for lower electronic states, 4 runs (120 to 156 atoms): 84 to 1,426 s each on 16 vCPUs (AMD EPYC, Intel Xeon).", "a search for a fragment's poses with the learned potential PET-MAD (135 atoms): 2,777 s on 16 vCPUs (AMD EPYC).", "a search for a step's saddles with the learned potential PET-MAD, 3 runs (136 to 156 atoms): 4,037 to 8,142 s each on 16 vCPUs (AMD EPYC, Intel Xeon).", "a search for a fragment's poses among spectators with the learned potential PET-MAD (155 atoms): 1,692 s on 16 vCPUs (AMD EPYC).", "rev-vdW-DF2 search for a saddle and its ends in our DFT code, with the learned potential PET-MAD choosing the steps, 2 runs (156 atoms): 4,097 to 38,993 s each on 16 vCPUs (Intel Xeon).", "r²SCAN+rVV10 single point on a slab in our DFT code, with a search for lower electronic states, 2 runs (120 to 156 atoms): 261 to 838 s each on 16 vCPUs (AMD EPYC, Intel Xeon).", "optB88-vdW single point on a slab in our DFT code, with a search for lower electronic states, 2 runs (120 to 156 atoms): 77 to 283 s each on 16 vCPUs (AMD EPYC, Intel Xeon).", "RPBE single point on a slab in our DFT code, with a search for lower electronic states, 2 runs (120 to 156 atoms): 51 to 73 s each on 16 vCPUs (AMD EPYC).", "rev-vdW-DF2 relaxation of a held top in our DFT code, with the learned potential PET-MAD choosing the steps (156 atoms): 850 s on 16 vCPUs (Intel Xeon).", "rev-vdW-DF2 force constants of an adsorbate by finite differences in our DFT code, 6 runs (156 atoms): 1,427 to 5,713 s each on 16 vCPUs (AMD EPYC, Intel Xeon)."]}